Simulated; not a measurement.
{"property": "how strain changes a point defect's energies", "host": "fluorite-type NiSi2", "formula": "NiSi2", "defect": "Pd on a site of Ni", "symbol": "Pd_Ni", "method": "Plane-wave PAW DFT, in a supercell of 96 sites with 6×6×6 k-points, Methfessel–Paxton smearing of 0.2 eV and the defect's own symmetry, at 0 K and without vibrations, dispersion or spin–orbit coupling. It started on that site and was rattled and relaxed, and no other site was searched. PBEsol relaxed the atoms to 0.005 eV/Å without strain, and to 0.01 at each strain of the series. r²SCAN and RPBE each moved the atoms again, without strain. Each method has its own lattice and elastic constants, and its cutoff's middle is 390 eV in PBEsol, 570 eV in r²SCAN and 390 eV in RPBE. Each relaxed cell was searched for lower electronic states of that symmetry. A strained one starts from the unstrained structure and magnetic order, so another form may come lower under strain. Dipoles come from the stress less the perfect supercell's, averaged over the defect's own symmetry.", "known_error": "On about 4×4×4 k-points the main method (PBEsol, or RPBE in Fe, Co and Ni) missed 63 measured volumes of solutes and vacancies in elemental metals by just over 25% of their mean size on average, with every clear sign right, which narrowly fails a mark that was set beforehand. It was worst in iron and for both vacancies that were checked, whose contractions came out about twice the measured ones. No compound was checked. The series' departures from straight lines depend on the k-mesh, and are unsure.", "definitions": "Strain and stress are positive in tension. The conventional cell's a lies along x and its b in the plane of x and y, and tensors are listed as xx, yy, zz, yz, xz and xy. The elastic dipole is minus the formation energy's slope in the strain, with the atoms' chemical potentials fixed. The relaxation volume is that energy's slope in the pressure, where 1 Å³ is 6.24 meV/GPa. It's the crystal's change of volume at a fixed number of sites. An atom's listed neighbours are only its nearest, and may leave out bonds that are over about a tenth longer. Under biaxial strain the crystal is a film on the named plane with a free face, and under uniaxial stress a bar along the named direction with free sides, both by linear elasticity.", "notes": [], "host_crystal": {"space_group": "Fm-3m", "a_b_c_Å": {"PBEsol": [5.39, 5.39, 5.39], "r²SCAN": [5.386, 5.386, 5.386], "RPBE": [5.479, 5.479, 5.479]}, "volume_per_atom_Å3": {"PBEsol": 13.05, "r²SCAN": 13.02, "RPBE": 13.7}, "bulk_modulus_GPa": {"PBEsol": 160, "r²SCAN": 162, "RPBE": 138}, "elastic_constants_in_PBEsol_GPa": {"C11": 198, "C12": 141, "C44": 81}}, "structure_in_PBEsol": {"point_group_within_0.04_Å": "m-3m", "in_words": "One Pd has 8 Si at 2.44 Å, and lies on a site of Ni, which in the perfect crystal has 8 neighbours at a mean 2.33 Å.", "nearest_atoms_Å": ["Pd 0.00 0.00 0.00", "Si 1.41 1.41 1.41", "Si -1.41 1.41 -1.41", "Si -1.41 -1.41 1.41", "Si -1.41 -1.41 -1.41", "Si 1.41 1.41 -1.41", "Si 1.41 -1.41 1.41", "Si 1.41 -1.41 -1.41", "Si -1.41 1.41 1.41"]}, "Bader_charges_and_volumes_in_PBEsol": "Pd -1.38 e and 18.7 Å³; the perfect host's Ni -0.98 e and 13.4 Å³; the perfect host's Si +0.49 e and 12.9 Å³", "elastic_dipole_eV": {"PBEsol": [8.5, 8.5, 8.5, 0.0, 0.0, 0.0], "r²SCAN": [9.2, 9.2, 9.2, 0.0, 0.0, 0.0], "RPBE": [7.7, 7.7, 7.7, 0.0, 0.0, 0.0]}, "relaxation_volume_Å3": {"PBEsol": 8.5, "r²SCAN": 9.1, "RPBE": 9.0}, "slopes_of_the_formation_energy": {"meV_per_%_of_biaxial_strain": {"(0 0 1)": {"PBEsol": -48, "r²SCAN": -57, "RPBE": -45}}, "meV_per_%_of_strain_under_uniaxial_stress": {"[1 0 0]": {"PBEsol": -14, "r²SCAN": -17, "RPBE": -13}}}, "agreement_of_the_methods": "Each of the defect's volumes and slopes has 3 methods. Of the 3 that aren't close to zero, they agree on every sign, and their range is a median 21% of the largest size.", "series_in_PBEsol": {"hydrostatic_pressure": {"volume_change_%": [-1.5, 0.0, 1.5], "pressure_GPa": [2.49, 0.0, -2.32], "defect": {"change_in_formation_energy_meV": [130, 0, -124], "mean_distance_from_Pd_to_its_8_nearest_Si_Å": [2.428, 2.44, 2.452]}}, "biaxial_strain_on_(0 0 1)": {"strain_%": [-2.0, -1.0, 0.0, 1.0, 2.0], "stress_GPa": [-3.0, -1.44, 0.0, 1.37, 2.76], "volume_change_per_unit_strain": 0.57, "defect": {"change_in_formation_energy_meV": [88, 46, 0, -51, -108], "mean_distance_from_Pd_to_its_8_nearest_Si_Å": [2.431, 2.435, 2.44, 2.445, 2.449]}}, "uniaxial_stress_along_[1 0 0]": {"strain_%": [-1.0, 0.0, 1.0], "stress_GPa": [-0.8, 0.0, 0.81], "volume_change_per_unit_strain": 0.17, "defect": {"change_in_formation_energy_meV": [13, 0, -15], "mean_distance_from_Pd_to_its_8_nearest_Si_Å": [2.439, 2.44, 2.441]}}}, "run_times": ["PBEsol relaxation, in the DFT code (96 atoms): 33 s on 16 vCPUs (Intel Xeon).", "PBEsol relaxation and search for lower states of the perfect supercell, in the DFT code (96 atoms): 55 s on 16 vCPUs (AMD EPYC).", "PBEsol relaxation and search for lower states, in the DFT code (96 atoms): 194 s on 16 vCPUs (Intel Xeon).", "PBEsol relaxations and searches for lower states under strain of the perfect supercell, in the DFT code, 3 runs (96 atoms): 97 to 246 s each on 16 vCPUs (AMD EPYC).", "PBEsol relaxations and searches for lower states under strain, in the DFT code, 3 runs (96 atoms): 259 to 736 s each on 16 vCPUs (AMD EPYC, Intel Xeon).", "r²SCAN relaxation and search for lower states of the perfect supercell, in the DFT code (96 atoms): 91 s on 16 vCPUs (AMD EPYC).", "r²SCAN relaxation and search for lower states, in the DFT code (96 atoms): 175 s on 16 vCPUs (AMD EPYC).", "RPBE relaxation and search for lower states of the perfect supercell, in the DFT code (96 atoms): 55 s on 16 vCPUs (AMD EPYC).", "RPBE relaxation and search for lower states, in the DFT code (96 atoms): 86 s on 16 vCPUs (AMD EPYC)."]}